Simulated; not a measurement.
{"formula": "C18H6F6N2O4", "space_group": "P2_1/c", "property": "point defect", "of": {"defect": "Cl on F's site", "site": ["F", "4e", 0.3348, 0.0179, 0.7242]}, "method": {"name": "r²SCAN+rVV10 supercell at one k-point, searched from several starting structures in PBEsol, relaxed in VASP, given its energies by single points in our DFT code, corrected for its size, and set against HSE06's band edges", "program": "VASP 6.6.1 for the supercells' structures, with our DFT code for their energies, our DFT code for the band edges and the permittivity, and pydefect 0.10.1 for the correction", "known_error": "This sort of defect wasn't checked systematically, but donors' levels deeper than 0.1 eV were 0.4 eV from measured ones on average, and anion vacancies' 0.6 eV; formation energies were 0.5 eV off for Schottky and Frenkel pairs, nearly all in halides, and a like calculation of neutral oxygen vacancies was 0.8 eV off. All those tests but the oxygen vacancies' had VASP's energies for the supercells, and not our DFT code's. The cells weren't relaxed again in our DFT code, which would usually change the energies only slightly."}, "notes": ["Charges from +2 to −2 were calculated, in a supercell of 144 atoms whose images lie 9.6 Å apart. There, at one mean-value k-point, away from Γ, VASP relaxed 17 defect structures with PBEsol, and then, with r²SCAN+rVV10, the best at each charge that the defect held. A relaxation stops, often at its first step in the second functional, once it is predicted to gain under 4 meV more in the first or 8 meV in the second, and that gain is counted. One that runs out of steps may have up to 50 meV left. The size correction (after Kumagai and Oba) uses a static permittivity of 3.0 to 4.2 by axis. Of three sites it is on the one that is lowest at a charge of 0, by 0.04 and 0.09 eV in PBEsol. Its other charges were started only there, and on another site its levels may differ.", "An electron that might trap itself beside it wasn't sought. Only the nearest neighbours are listed, so longer bonds may be left out. HSE06 often makes so wide a gap too narrow, by a few tenths of an eV or, in the widest, by over 2 eV, so levels may lie further from one edge or both than is given, and one just inside the true gap may be missed. The edges' error also passes into the formation energies of charged states, and of those with a shallow or localised carrier.", "The remaining notes are on the crystal's structure and ground state.", "In a crystal of molecules, the gap in r²SCAN+rVV10 was typically 35 to 45% narrower than by G₀W₀ in our tests."], "caution": "Some of these results are doubtful; see the notes after them.", "values": {"host_band_gap_eV": 3.39, "stable_charges": [0], "transition_levels": [], "formation_energy_with_fermi_level_at_valence_band_top_eV": {"0": 0.92}, "formation_energy_with_fermi_level_in_mid_gap_eV": 0.92, "growth_for_these_energies": {"chemical_potentials_from_elements_at_0_K_eV": {"Cl": -1.2, "F": -2.54}, "in_equilibrium_with": ["the phases into which the crystal would decompose, in its place", "elemental C", "Cl₂ gas at 1000 K and 1 bar", "solid CF₄ from the Materials Project"]}}, "structure": {"cell": {"a": 10.365, "b": 4.792, "c": 17.428, "beta": 121.24}, "sites": [["C", "4e", 0.0127, 0.2657, 0.424], ["C", "4e", 0.0526, 0.0513, 0.4866], ["C", "4e", 0.069, 0.5803, 0.3338], ["C", "4e", 0.1128, 0.1434, 0.8987], ["C", "4e", 0.1974, 0.5666, 0.0228], ["C", "4e", 0.256, 0.2344, 0.4349], ["C", "4e", 0.2976, 0.0211, 0.498], ["C", "4e", 0.3082, -0.0113, 0.8496], ["C", "4e", 0.3981, 0.5942, 0.3067], ["H", "4e", 0.0963, 0.6328, 0.6074], ["H", "4e", 0.2331, 0.7328, 0.0715], ["H", "4e", 0.4079, 0.5756, 0.0268], ["O", "4e", 0.0476, 0.2072, 0.2032], ["O", "4e", 0.1799, 0.6586, 0.3147], ["N", "4e", 0.3535, 0.1842, 0.9071], ["F", "4e", 0.3348, 0.0179, 0.7242], ["F", "4e", 0.4004, 0.629, 0.7978], ["F", "4e", 0.4601, 0.4977, 0.6452]], "relaxed_in": "r²SCAN+rVV10", "starting_structure": "a measured one from the Crystallography Open Database"}, "ground_state": {"method": "r²SCAN+rVV10", "program": "our DFT code", "energy_above_hull_meV_per_atom": 259, "magnetic_order": "none"}, "notes_on_the_results": {"notes": ["Aligned by the mean electrostatic potential, HSE06's valence-band top lies 0.28 eV below r²SCAN+rVV10's, and its conduction-band bottom 0.36 eV above r²SCAN+rVV10's, whose gap is 2.75 eV with the supercell's settings. Unless it is said below, a deep level stays put while those edges move, so its depth changes by that edge's shift.", "The formation energies and levels are from single points in our DFT code with r²SCAN+rVV10, at the same k-point, on the structures that VASP relaxed: the perfect cell's and the defect's at charges of 0 and −2. The elements' energies are our DFT code's too, as the chemical potentials are. The structures, the spins and the orbitals that decide which states count are VASP's. So are r²SCAN's own gap and band edges above.", "The defect is neutral at every Fermi level, with no level in the gap. No negative state was found to be stable in the gap (though the crossing (0/−2) lies only 0.37 eV inside the conduction band).", "At a charge of 0, it has 1 C at 1.76 Å, where F had 1 C at 1.34 Å, and lies 0.3 Å off the site.", "At a charge of −2 it or the atoms near it can rearrange, but the best such structure that was found misses being stable by 0.74 eV where it comes nearest: it has 3 C at 2.56 to 3.01 Å, 3 H at 2.59 to 2.91 Å, 3 F at 2.93 to 3.10 Å and 1 O at 3.00 Å, where F had 1 C at 1.34 Å, 2 F at 2.16 to 3.01 Å, 2 H at 2.59 to 2.91 Å and 1 O at 3.10 Å, and lies 0.9 Å off the site, and one C atom has moved 0.7 Å away from the defect's site.", "By these energies the crystal can't form from F₂, H₂, N₂ and O₂ at 1000 K and 1 bar (−1.09 eV for F, −0.71 eV for H, −1.03 eV for N and −1.10 eV for O), so, of the growths that its competing phases allow, the one that needs the least of those gases is taken, whether or not it is the best. These energies put the crystal 258 meV per atom above its competing phases of other formulas, so it is taken as level with them, which narrows the chemical potentials' range or fixes them.", "These numbers aren't settled, and are only for information. With the Fermi level at the valence-band top, the formation energy came out at 8.45 eV at a charge of −2.", "No growth is in equilibrium with so unstable a crystal. Its own atoms' chemical potentials are on average 0.26 eV higher than those that are used, and one element's may be many times that, which would shift the formation energies, but not the levels. The supercell's shape and volume were held, and the strain around this Cl reaches its images, so the formation energies may be too high or too low.", "The remaining notes are on the crystal's structure and ground state.", "Its volume ends 8% smaller than in the measured structure from which it began. The calculation leaves out thermal and zero-point expansion."]}, "run_times": {"this_property": ["Our DFT code, r²SCAN single point, 2 runs (72 atoms): 10 s (16 k-points) and 55 s (48 k-points) on 16 vCPUs.", "Our DFT code, r²SCAN single point with band energies, 4 runs (72 atoms): from 10 s (30 k-points, bands at 4 k-points) to 24 s (16 k-points, bands at 42 k-points) on 16 vCPUs (AMD EPYC), summing to 59 s.", "Our DFT code, HSE06 single point with band energies (72 atoms, 18 k-points, bands at 3 k-points): 6.7 min on 32 vCPUs (Intel Xeon).", "Our DFT code, r²SCAN DFPT Γ-point phonons, permittivity and Born charges with their ground state (72 atoms, 24 k-points, further k-points of its own for the field's response): 10 min on 16 vCPUs (Intel Xeon).", "pydefect, finite-size charge corrections, 13 runs: 2 to 3 s each on 4 vCPUs (Intel Xeon), summing to 28 s.", "Our DFT code, r²SCAN+rVV10 single point, 3 runs (144 atoms, 1 k-point): from 41 s to 52 s on 4 vCPUs (Intel Xeon), summing to 2.2 min.", "Our DFT code, r²SCAN+rVV10 single point with band energies (72 atoms, 30 k-points, bands at 4 k-points): 38 s on 4 vCPUs (Intel Xeon).", "Its runs, timed or not, include those on the perfect crystal, and any on an element, but not those behind its hull of competing phases."]}}